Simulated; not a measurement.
{"series": "RhI3*, on the clean faces of conductors", "what_changes": "the face", "about": "These values are gathered from the members' own records, and the series may have further members that aren't given here. A pair of members is compared in the methods that have both. The methods disagree on it if two put it in opposite orders, each by more than any stated margin, and it's otherwise too close to tell if one is within that margin. Signs are counted likewise. A percentage is null where the mean size is within the margin. Agreement between methods doesn't show that they're right.", "quantities": [{"quantity": "the energy of RhI3(g) → RhI3*, in eV", "methods_and_checks": ["Plane-wave PAW DFT. rev-vdW-DF2 made the structures and vibrations, from starts that learned potentials proposed, and r²SCAN+rVV10, optB88-vdW and RPBE are single points on those structures. optB88-vdW is close kin to rev-vdW-DF2, so their agreement shows little, and RPBE has no dispersion, so it binds large fragments too weakly. A star marks what is adsorbed. Each fragment is alone in its cell on a clean face, where a film that grows is crowded and rough. Energies are electronic, with no zero-point energy unless they say so. Against 9 binding energies of H, O and small molecules on Ru, Rh and Ir, derived from measurements, the mean absolute error was 0.33 eV (29% of the mean size) in rev-vdW-DF2, 0.49 (43%) in r²SCAN+rVV10, 0.33 (29%) in optB88-vdW and 0.29 (25%) in RPBE. In rev-vdW-DF2, all of them were too strong. RPBE's error is mostly that of NH₃ and two alkanes, which it binds too weakly or not at all. In rev-vdW-DF2, 7 differences between them of over 0.2 eV (0.61 on average) were 25% off, and 100% had the right sign. So rev-vdW-DF2 missed our pass mark (0.2 eV and 25%, with differences under 50% off and 85% right in sign). Trends between faces are barely tested. No measured case had a halogen, a precursor or a large ligand, or was on Mo or a compound. In all 26 whole reactions that were checked against tabulated enthalpies (of metal halides, carbonyls and RuO₄), all four methods put the way from the gaseous precursor to the film too far uphill, by a mean 1.6 to 1.9 eV a molecule (47% to 57% of the mean size). Their spread doesn't show this error, and how it's shared among the steps is unknown."], "members": [{"member": "MnP-type RhSi(011)", "rev-vdW-DF2": -5.14, "r²SCAN+rVV10": -5.46, "optB88-vdW": -5.05, "RPBE": -3.49}, {"member": "Rh(111)", "rev-vdW-DF2": -6.63, "r²SCAN+rVV10": -7.36, "optB88-vdW": -6.37, "RPBE": -4.36}, {"member": "RhAl(110)", "note": "In DFT 1 of its 3 starts didn't stay whole, and the lowest of those became RhI2* + I*, so this minimum may be a high and short-lived one, whose energy is no guide to how strongly the face binds it.", "rev-vdW-DF2": -6.22, "r²SCAN+rVV10": -6.74, "optB88-vdW": -6.05, "RPBE": -4.37}], "agreement": {"margin": 0.05, "all methods but RPBE": {"on_each_member's_sign": {"agree": 3, "disagree": 0}, "on_each_pair's_order": {"agree": 3, "disagree": 0}}, "all methods": {"on_each_member's_sign": {"agree": 3, "disagree": 0}, "on_each_pair's_order": {"agree": 2, "disagree": 0, "too_close_to_tell": 1}}, "r²SCAN+rVV10 against rev-vdW-DF2": {"on_each_member's_sign": {"agree": 3, "disagree": 0}, "on_each_pair's_order": {"agree": 3, "disagree": 0}, "mean_difference": -0.523, "mean_absolute_difference_as_percent_of_the_mean_size": 8.7, "mean_absolute_difference_in_changes_between_members_as_percent_of_their_mean_size": 27.5}, "optB88-vdW against rev-vdW-DF2": {"on_each_member's_sign": {"agree": 3, "disagree": 0}, "on_each_pair's_order": {"agree": 3, "disagree": 0}, "mean_difference": 0.173, "mean_absolute_difference_as_percent_of_the_mean_size": 2.9, "mean_absolute_difference_in_changes_between_members_as_percent_of_their_mean_size": 11.4}, "RPBE against rev-vdW-DF2": {"on_each_member's_sign": {"agree": 3, "disagree": 0}, "on_each_pair's_order": {"agree": 2, "disagree": 0, "too_close_to_tell": 1}, "mean_difference": 1.92, "mean_absolute_difference_as_percent_of_the_mean_size": 32.1, "mean_absolute_difference_in_changes_between_members_as_percent_of_their_mean_size": 41.6}}}]}